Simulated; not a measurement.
{"formula": "LaSc5", "space_group": "R32", "property": "Bader charges", "method": {"name": "r²SCAN, with Bader's analysis of the density", "program": "our DFT code", "known_error": "In our tests on over 100 crystals, our DFT code's and VASP's mean charges of an element differed by 0.01 e in the median, and by about 0.3 e at most, in perchlorates, where our DFT code's match a calculation with all the electrons."}, "notes": ["A Bader charge is not an oxidation state: in a salt it's usually smaller, and in an alloy it also counts how the atoms share the space.", "Our own script averages the atoms' charges, and gives any maximum of the density on a bond between two like atoms of a non-metal or metalloid to those atoms.", "Electrons between the atoms, as in an electride, count as an atom's unless the density has a maximum there."], "caution": "Some of these results are doubtful; see the notes after them.", "values": {"mean_charges_e": {"La": -1.21, "Sc": null}, "mean_basin_volumes_Å3": {"La": 42.5, "Sc": 22.1}, "electrons_outside_the_atoms_per_formula_unit": null}, "structure": {"cell": {"a": 5.874, "c": 16.057}, "sites": [["La", "3a", 0, 0, 0], ["Sc", "6c", 0, 0, 0.3294], ["Sc", "9e", 0.6759, 0, 0.5]], "relaxed_in": "r²SCAN", "starting_structure": "a calculated one from the Alexandria database"}, "ground_state": {"method": "r²SCAN", "program": "our DFT code", "energy_above_hull_meV_per_atom": 75, "magnetic_order": "ferromagnetic", "kind_of_order_is_decided_in_this_method": false}, "notes_on_the_results": {"notes": ["The density has maxima away from the nuclei, whose 0.81 electrons per formula unit belong to no atom.", "Some are so faint that a small change of the density could remove them. Sc has +0.41 e with them and about +0.24 without, so its charge is not settled.", "The basins leave out 4% of the cell, where the density is under 0.001 electrons per bohr³ or belongs to no atom.", "The remaining notes are on the crystal's structure and ground state.", "Another structure of this formula, one from Alexandria in space group Cm, lies 8 meV per atom below the crystal.", "The magnetic order is undecided, since the lowest states are too close to rank with confidence. DFT often gives a metal weak moments that the real one lacks, so this one's may not be real."]}, "run_times": {"this_property": ["Our DFT code, r²SCAN single point with Bader charges (6 atoms, 784 k-points, spin-polarised): 2.5 min on 4 vCPUs (Intel Xeon)."]}}